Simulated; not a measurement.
{"formula": "C18H16Br2N4", "space_group": "P2_1/c", "property": "relaxed structure and formation energy", "method": {"name": "r²SCAN+rVV10", "program": "dft", "known_error": "On molecular and organic crystals with hydrogen in our tests, none with a Hubbard U, it put 14 formation energies 0.1 eV per atom below their measured enthalpies, and made volumes 5% too small, on average. Its competing phases and elements may have used any of our builds. Put on one zero, their energies agreed within 0.13 meV per atom in nine of ten, but about one magnetic run in fifty ended in another state."}, "notes": ["The hull is built from a list of measured and predicted phases of these elements, in the same method. Most of those were relaxed by a learned potential and then loosely by DFT, which in a few left the potential's cell as it was.", "The formation energy leaves out zero-point energy, which matters with so much hydrogen.", "The cohesive energy is relative to free atoms, and not to free molecules.", "An organic compound can lie far above the hull and still keep, since its bonds change only over high barriers.", "The groups are judged by their atoms' distances, and leave out bonds to metals.", "A label such as C1 counts that element's sites, in the structure's order.", "The formation energy is relative to graphite, H₂ molecules, N₂ molecules and solid Br₂.", "Our list of phases has no other structure of this formula, so none was compared."], "caution": "Some of these results are doubtful; see the notes after them.", "values": {"formation_energy_eV_per_atom": 0.057, "energy_above_hull_meV_per_atom": 326, "cohesive_energy_eV_per_atom": 4.9, "band_gap_eV": 1.89, "gap_is_direct": false, "least_direct_gap_eV": 2.01, "density_g_per_cm3": 1.81, "volume_Å3_per_atom": 10.29, "magnetic_order": "none", "covalent_groups_of_non_metals_per_formula_unit": {"C18H16Br2N4": 1}, "dimensions_of_bonding": 0, "is_polar": false, "nearest_neighbours_Å": {"C–H": 1.08, "C–N": 1.29, "C–C": 1.38, "C–Br": 1.9}, "neighbours": {"C1, C2, C4 and C6": "1 H at 1.08 Å and 2 C at 1.38 to 1.40 Å (C–C–C 118 to 121°)", "C3": "3 C (2 at 1.40 and 1 at 1.45 Å)", "C5": "2 C at 1.39 Å (122° apart) and 1 Br at 1.90 Å", "C7": "3 H at 1.09 Å and 1 C at 1.49 Å", "C8": "1 H at 1.09 Å, 1 N at 1.29 Å and 1 C at 1.45 Å (N–C–C 121°)", "C9": "1 N at 1.30 Å and 2 C at 1.47 and 1.49 Å", "H1, H2, H3, H4, H5, H6, H7 and H8": "1 C at 1.08 to 1.09 Å", "N1 and N2": "1 C at 1.29 to 1.30 Å and 1 N at 1.37 Å (C–N–N 113°)", "Br": "1 C at 1.90 Å"}, "lowest_mixture_of_other_formulas": [{"formula": "C", "share_of_atoms": 0.438}, {"formula": "NH4Br", "space_group": "P-43m", "share_of_atoms": 0.3, "formation_energy_eV_per_atom": -0.6, "structure_is_from": "the Materials Project"}, {"formula": "NH3", "space_group": "P2_13", "share_of_atoms": 0.2, "formation_energy_eV_per_atom": -0.365, "structure_is_from": "the Materials Project"}, {"formula": "CH4", "space_group": "I-43m", "share_of_atoms": 0.062, "formation_energy_eV_per_atom": -0.258, "structure_is_from": "the Materials Project"}], "energy_above_that_mixture_meV_per_atom": 326}, "structure": {"cell": {"a": 6.851, "b": 3.9, "c": 31.232, "beta": 99.48}, "sites": [["C", "4e", 0.0315, 0.0416, 0.3028], ["C", "4e", 0.0607, 0.2561, 0.8892], ["C", "4e", 0.1065, 0.5627, 0.1307], ["C", "4e", 0.1185, 0.4609, 0.174], ["C", "4e", 0.1946, 0.2772, 0.8235], ["C", "4e", 0.2126, 0.1769, 0.8667], ["C", "4e", 0.2451, 0.7368, 0.9839], ["C", "4e", 0.2658, 0.4783, 0.1073], ["C", "4e", 0.4152, 0.5523, 0.0101], ["H", "4e", 0.0228, -0.0373, 0.2694], ["H", "4e", 0.0682, 0.176, 0.9226], ["H", "4e", 0.1162, 0.5678, 0.9768], ["H", "4e", 0.2003, 0.549, 0.5025], ["H", "4e", 0.2461, 0.1827, 0.6897], ["H", "4e", 0.2856, 0.6783, 0.4535], ["H", "4e", 0.3408, 0.4645, 0.3825], ["H", "4e", 0.3915, 0.1683, 0.6243], ["N", "4e", 0.2603, 0.573, 0.0676], ["N", "4e", 0.4242, 0.0286, 0.5508], ["Br", "4e", 0.3951, 0.1524, 0.7911]], "relaxed_in": "r²SCAN+rVV10", "before_relaxation": {"source": "a measured one from the Crystallography Open Database", "space_group": "P2_1/c", "cell": {"a": 6.914, "b": 4.093, "c": 31.614, "beta": 97.39}, "sites": [["C", "4e", 0.0337, 0.1397, 0.3035], ["C", "4e", 0.0507, 0.1872, 0.8882], ["C", "4e", 0.1077, 0.6363, 0.1308], ["C", "4e", 0.1144, 0.5517, 0.1733], ["C", "4e", 0.189, 0.1869, 0.8235], ["C", "4e", 0.2002, 0.0997, 0.8659], ["C", "4e", 0.2525, 0.73, 0.984], ["C", "4e", 0.2654, 0.54, 0.1066], ["C", "4e", 0.4152, 0.5575, 0.0101], ["H", "4e", 0.0282, 0.0825, 0.2749], ["H", "4e", 0.0559, 0.1267, 0.9167], ["H", "4e", 0.1479, 0.5791, 0.9758], ["H", "4e", 0.2065, 0.5953, 0.5003], ["H", "4e", 0.2202, 0.0666, 0.6865], ["H", "4e", 0.2977, 0.6825, 0.4588], ["H", "4e", 0.307, 0.5161, 0.3792], ["H", "4e", 0.3715, 0.0756, 0.6201], ["N", "4e", 0.2598, 0.6106, 0.0679], ["N", "4e", 0.4241, 0.0029, 0.5502], ["Br", "4e", 0.391, 0.0583, 0.7917]]}}, "measured": ["Measured at 298 K: a = 6.914 Å, b = 4.093 Å, c = 31.614 Å and β = 97.39° (Yang et al., Acta Crystallographica E, 2010; COD 2226037). The relaxed volume is 7.2% smaller. In the measured cell, the relaxed fractional coordinates put the farthest atom 0.52 Å from its measured place."], "notes_on_the_results": {"notes": ["DFT reaches this structure both by itself and after a learned potential has taken the relaxation's first steps. No distortion of lower symmetry was looked for, except any that an order of spins or orbitals brings, so the crystal may be unstable against one.", "Its volume ends 7% smaller than in the measured structure from which it began. The calculation leaves out thermal and zero-point expansion.", "The strongest bonds, judged by their lengths, form separate C₁₈H₁₆N₄Br₂ groups, and the shortest contact between those is H–H at 2.14 Å. Between atoms other than H it is C–C at 3.41 Å.", "No moments survive from a start with parallel spins.", "The band gap is indirect, from Γ to the zone-boundary point k = (0.5, 0.5, 0). The least direct gap lies at the zone-boundary point k = (0.5, 0.5, 0). Here k is in the reciprocal axes of the conventional cell.", "In our tests on crystals of molecules, so narrow a gap in r²SCAN+rVV10 was typically 25 to 40% narrower than HSE06's, which may itself be too narrow."]}, "run_times": {"relaxation_and_ground_state": ["The learned potential PET-MAD, first guess at the structure, which DFT may not use (80 atoms): 27 s on 4 vCPUs (Intel Xeon).", "r²SCAN+rVV10 single point, 2 runs (80 atoms, 18 k-points, spin-polarised): 16 to 20 s each on 16 vCPUs (AMD EPYC).", "r²SCAN+rVV10 relaxation, 4 runs (80 atoms): from 12 s (18 k-points, 2 steps) to 38 s (18 k-points, 15 steps) on 16 vCPUs, summing to 1.8 min.", "r²SCAN+rVV10 single point with band energies, 2 runs (80 atoms, 18 k-points): 19 s (bands at 17 k-points) and 43 s (bands at 38 k-points) on 16 vCPUs (Intel Xeon).", "Together these used 57 vCPU-minutes."]}}